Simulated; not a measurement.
{"series": "Core levels after a step on bare Mo(110): SiH₂Cl₂ loses one Cl after another, the first as it arrives from the gas", "what_changes": "the number of ligands already lost", "about": "These values are gathered from the members' own records, and the series may have further members that aren't given here. A pair of members is compared in the methods that have both. The methods disagree on it if two put it in opposite orders, each by more than any stated margin, and it's otherwise too close to tell if one is within that margin. Signs are counted likewise. A percentage is null where the mean size is within the margin. Agreement between methods doesn't show that they're right.", "quantities": [{"quantity": "Si 2p3/2 binding energy from the Fermi level, in eV", "methods_and_checks": ["Plane-wave PAW DFT in VASP 6.6.1, as the difference of total energies with and without a core hole, corrected on a surface for the hole's periodic images. Each functional takes the same structure, which r²SCAN+rVV10 in our DFT code relaxed, mostly from a learned potential's proposal. Each element's binding energies are tied to one measured line, so the functionals' agreement on their size shows little, and it's their changes between members that test them. The runs have a frozen core, and on our test molecules r²SCAN's 2p shifts of Al, Si, P and S were on average 6 to 7% larger than all-electron PySCF's, by up to 0.6 eV, and some metals' were off by as large a share or more. A small shift whose initial- and final-state parts nearly cancel can be off by a larger one. A member with unlike atoms of an element gives the sort that its note names. Unless the quantity names an element, that atom can be of another element from one member to the next, as the one that binds comes first. Outside metals each face has its own zero, its vacuum level, so a change of binding energy between faces includes that of their potentials, and spectra wouldn't show it as it stands. Members can differ in their site and coverage, and their own records have the known errors."], "members": [{"member": "0", "note": "2p3/2 of Si in ClH2Si, bonded to 2 H and Cl, and to 3 Mo of the surface; its sort is unchecked against measurements", "r²SCAN": 100.36, "RPBE": 100.36, "PBEsol": 100.41}, {"member": "1", "note": "2p3/2 of Si in SiH2, bonded to 2 H, and to 4 Mo of the surface; its sort is unchecked against measurements", "r²SCAN": 99.11, "RPBE": 99.2, "PBEsol": 99.29}], "agreement": {"margin": 0.1, "all methods": {"on_each_member's_sign": {"agree": 2, "disagree": 0}, "on_each_pair's_order": {"agree": 1, "disagree": 0}}, "RPBE against r²SCAN": {"on_each_member's_sign": {"agree": 2, "disagree": 0}, "on_each_pair's_order": {"agree": 1, "disagree": 0}, "mean_difference": 0.045, "mean_absolute_difference_as_percent_of_the_mean_size": 0.0, "mean_absolute_difference_in_changes_between_members_as_percent_of_their_mean_size": 7.2}, "PBEsol against r²SCAN": {"on_each_member's_sign": {"agree": 2, "disagree": 0}, "on_each_pair's_order": {"agree": 1, "disagree": 0}, "mean_difference": 0.115, "mean_absolute_difference_as_percent_of_the_mean_size": 0.1, "mean_absolute_difference_in_changes_between_members_as_percent_of_their_mean_size": 10.4}}}, {"quantity": "Cl 2p3/2 binding energy from the Fermi level, in eV", "methods_and_checks": ["Plane-wave PAW DFT in VASP 6.6.1, as the difference of total energies with and without a core hole, corrected on a surface for the hole's periodic images. Each functional takes the same structure, which r²SCAN+rVV10 in our DFT code relaxed, mostly from a learned potential's proposal. Each element's binding energies are tied to one measured line, so the functionals' agreement on their size shows little, and it's their changes between members that test them. The runs have a frozen core, and on our test molecules r²SCAN's 2p shifts of Al, Si, P and S were on average 6 to 7% larger than all-electron PySCF's, by up to 0.6 eV, and some metals' were off by as large a share or more. A small shift whose initial- and final-state parts nearly cancel can be off by a larger one. A member with unlike atoms of an element gives the sort that its note names. Unless the quantity names an element, that atom can be of another element from one member to the next, as the one that binds comes first. Outside metals each face has its own zero, its vacuum level, so a change of binding energy between faces includes that of their potentials, and spectra wouldn't show it as it stands. Members can differ in their site and coverage, and their own records have the known errors."], "members": [{"member": "0", "note": "2p3/2 of Cl, bonded to 3 Mo of the surface; its sort is unchecked against measurements", "r²SCAN": 199.4, "RPBE": 199.42, "PBEsol": 199.45}, {"member": "1", "note": "2p3/2 of Cl, bonded to 3 Mo of the surface; its sort is unchecked against measurements", "r²SCAN": 199.36, "RPBE": 199.39, "PBEsol": 199.42}], "agreement": {"margin": 0.1, "all methods": {"on_each_member's_sign": {"agree": 2, "disagree": 0}, "on_each_pair's_order": {"agree": 0, "disagree": 0, "too_close_to_tell": 1}}, "RPBE against r²SCAN": {"on_each_member's_sign": {"agree": 2, "disagree": 0}, "on_each_pair's_order": {"agree": 0, "disagree": 0, "too_close_to_tell": 1}, "mean_difference": 0.025, "mean_absolute_difference_as_percent_of_the_mean_size": 0.0, "mean_absolute_difference_in_changes_between_members_as_percent_of_their_mean_size": null}, "PBEsol against r²SCAN": {"on_each_member's_sign": {"agree": 2, "disagree": 0}, "on_each_pair's_order": {"agree": 0, "disagree": 0, "too_close_to_tell": 1}, "mean_difference": 0.055, "mean_absolute_difference_as_percent_of_the_mean_size": 0.0, "mean_absolute_difference_in_changes_between_members_as_percent_of_their_mean_size": null}}}, {"quantity": "shift from the substrate's own line, of a surface atom that the species has changed, in eV", "methods_and_checks": ["Plane-wave PAW DFT in VASP 6.6.1, as the difference of total energies with and without a core hole, corrected on a surface for the hole's periodic images. Each functional takes the same structure, which r²SCAN+rVV10 in our DFT code relaxed, mostly from a learned potential's proposal. Each element's binding energies are tied to one measured line, so the functionals' agreement on their size shows little, and it's their changes between members that test them. The runs have a frozen core, and on our test molecules r²SCAN's 2p shifts of Al, Si, P and S were on average 6 to 7% larger than all-electron PySCF's, by up to 0.6 eV, and some metals' were off by as large a share or more. A small shift whose initial- and final-state parts nearly cancel can be off by a larger one. A member with unlike atoms of an element gives the sort that its note names. Unless the quantity names an element, that atom can be of another element from one member to the next, as the one that binds comes first. Outside metals each face has its own zero, its vacuum level, so a change of binding energy between faces includes that of their potentials, and spectra wouldn't show it as it stands. Members can differ in their site and coverage, and their own records have the known errors."], "members": [{"member": "0", "note": "3d5/2 of surface Mo bonded to H and 10 Mo, and to Si of the species; its sort is unchecked against measurements", "r²SCAN": -0.21, "RPBE": -0.22, "PBEsol": -0.23}, {"member": "1", "note": "3d5/2 of surface Mo bonded to H and 10 Mo, and to Si of the species; its sort is unchecked against measurements", "r²SCAN": -0.27, "RPBE": -0.27, "PBEsol": -0.28}], "agreement": {"margin": 0.1, "all methods": {"on_each_member's_sign": {"agree": 2, "disagree": 0}, "on_each_pair's_order": {"agree": 0, "disagree": 0, "too_close_to_tell": 1}}, "RPBE against r²SCAN": {"on_each_member's_sign": {"agree": 2, "disagree": 0}, "on_each_pair's_order": {"agree": 0, "disagree": 0, "too_close_to_tell": 1}, "mean_difference": -0.005, "mean_absolute_difference_as_percent_of_the_mean_size": 2.1, "mean_absolute_difference_in_changes_between_members_as_percent_of_their_mean_size": null}, "PBEsol against r²SCAN": {"on_each_member's_sign": {"agree": 2, "disagree": 0}, "on_each_pair's_order": {"agree": 0, "disagree": 0, "too_close_to_tell": 1}, "mean_difference": -0.015, "mean_absolute_difference_as_percent_of_the_mean_size": 6.3, "mean_absolute_difference_in_changes_between_members_as_percent_of_their_mean_size": null}}}]}